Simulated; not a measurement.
{"formula": "Os", "space_group": "P6_3/mmc", "property": "relaxed structure and ground state", "method": {"name": "r²SCAN+rVV10", "program": "dft", "spin_orbit_shift_from": {"band gap": "r²SCAN+rVV10+SOC"}, "in_general": "The crystal is relaxed with density functional theory in a plane-wave PAW code, using r²SCAN+rVV10, with spin. That is r²SCAN, a meta-GGA functional, with the nonlocal rVV10 term for dispersion forces. DFT starts from a learned potential's guess (PET-MAD or PET-OMat) where that lies near the starting structure, and from the starting structure too where the guess goes far. A few collinear magnetic orders are tried wherever a moment survives, and the relaxation keeps the starting symmetry unless such an order lowers it. All this is at 0 K, for perfectly ordered crystals, without zero-point energy, spin–orbit coupling or a Hubbard U."}, "structure": {"cell": {"a": 2.731, "c": 4.308}, "sites": [["Os", "2c", "1/3", "2/3", 0.25]], "relaxed_in": "r²SCAN+rVV10", "starting_structure": "a measured one from the Crystallography Open Database", "before_relaxation": {"space_group": "P6_3/mmc", "cell": {"a": 2.734, "c": 4.32}, "sites": [["Os", "2c", "1/3", "2/3", 0.25]]}}, "values": {"volume_Å3_per_atom": 13.91, "density_g_per_cm3": 22.7, "formation_energy_eV_per_atom": 0.001, "cohesive_energy_eV_per_atom": 8.6, "band_gap_eV": 0.0, "formation_energy_with_spin_orbit_eV_per_atom": 0.0, "band_gap_with_spin_orbit_eV": 0.0, "magnetic_order": "none"}, "measured": ["Measured at an unlisted temperature: a = 2.734 Å and c = 4.320 Å (Zapiski Vserossijskogo Mineralogicheskogo Obshchestva 127, 41, 1998; COD 9017843). The relaxed volume is 0.5% smaller."], "notes_on_the_results": {"notes": ["Relaxed Os: space group P6_3/mmc, 2 atoms in the primitive cell, 13.91 Å³ per atom, 22.70 g/cm³", "Neighbours: Os has 12 Os (6 at 2.67 and 6 at 2.73 Å) [anticuboctahedron].", "Formation energy: 0.001 eV per atom, from hcp Os (space group P6_3/mmc).", "Magnetism: no moments. No lower state came from starting with parallel spins.", "Band gap (r²SCAN+rVV10): none, so it is a metal. The density of states at the Fermi level, averaged over about 0.1 eV, is 0.57 per eV per atom.", "In r²SCAN+rVV10 it is a metal with spin–orbit coupling and without it. The coupling raises the density of states at the Fermi level by 0.01 per eV per atom, to 0.58.", "In r²SCAN+rVV10 the coupling lowers the formation energy by 0.001 eV per atom, to 0.000."]}, "run_times": {"this_calculation": ["r²SCAN+rVV10 single point, 3 runs (2 atoms): from 5 s (2,250 k-points, light settings) to 17 s (2,250 k-points, spin-polarised, light settings) on 4 vCPUs (Intel Xeon), summing to 31 s.", "r²SCAN+rVV10 relaxation, 2 runs (2 atoms): 28 s (3,888 k-points, 5 steps) and 42 s (9,216 k-points, 4 steps) on 4 vCPUs (Intel Xeon).", "r²SCAN+rVV10 single point with band energies (2 atoms, 1,764 k-points, bands at 502 k-points): 8 s on 4 vCPUs (Intel Xeon).", "r²SCAN+rVV10 single point with density of states (2 atoms, 5,733 k-points): 9 s on 4 vCPUs (Intel Xeon).", "r²SCAN+rVV10+SOC single point with density of states (2 atoms, 5,733 k-points): 12 s on 16 vCPUs (Intel Xeon).", "Together these used 11 vCPU-minutes."]}}